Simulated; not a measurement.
{"formula": "ScMg3Pd12", "space_group": "P4/mmm", "property": "orbital make-up of the electronic states", "method": {"name": "r²SCAN, with Löwdin's projections of the states", "program": "our DFT code", "known_error": "In our tests on 61 crystals, our DFT code and VASP agreed within 0.05 eV on a centre and 1 point on a share nine times in ten, but another choice of orbitals often changes a share by 10 to 60% of itself, and typically moves a centre by 0.1 eV, or by 0.3 for an early metal's d and 0.7 for a metal's p."}, "notes": ["Our DFT code projects the states on free atoms' orbitals, made orthogonal by Löwdin's method, and our own script averages over energy, so counts and shares are approximate.", "A shell's centre is the mean energy of the middle 80% of its filled states, over all its element's atoms, and its marks are the means around their 10% and 90% points. Its count includes its share of the bonds, so a formally empty shell has one too.", "Energies are from the Fermi level, and states are counted down to −12 eV, or −17 for Sc 3d. A shell may have gaps between its marks, so its centre is a mean and needn't be a level. Weight in a distant band can pull a mark far out, and the centre too.", "Densities of states are of both spins, and are converged to about 5%, except beside narrow peaks and in dips. Those at the Fermi level are averaged over about 0.1 eV, so beside a steep edge they take in its tail.", "The rest of the states lies in shells that aren't named, such as most elements' outer s, or in no orbital, as between the atoms. Most metals' empty p shells aren't projected on, so their neighbours' counts and shares take in part of that weight.", "The d shell of Sc is wide enough to take in part of the neighbours' states, so its weight in the filled states and at the Fermi level can be too high."], "structure": {"cell": {"a": 3.951, "c": 15.708}, "sites": [["Sc", "1a", 0, 0, 0], ["Mg", "1b", 0, 0, 0.5], ["Mg", "2g", 0, 0, 0.2518], ["Pd", "1c", 0.5, 0.5, 0], ["Pd", "1d", 0.5, 0.5, 0.5], ["Pd", "2h", 0.5, 0.5, 0.2515], ["Pd", "4i", 0, 0.5, 0.1265], ["Pd", "4i", 0, 0.5, 0.3759]], "relaxed_in": "r²SCAN", "starting_structure": "a calculated one from the Alexandria database"}, "values": {"filled_shells": {"Sc 3d": {"electrons_per_atom": 1.7, "centre_eV": -2.65, "lower_mark_eV": -4.5, "upper_mark_eV": -0.6}, "Pd 4d": {"electrons_per_atom": 9.4, "centre_eV": -2.61, "lower_mark_eV": -4.3, "upper_mark_eV": -0.8}}, "states_at_the_fermi_level_per_eV_per_atom": 0.86, "mean_states_per_eV_per_atom_in_ranges_from_the_fermi_level": {"−1.5 to 0 eV": 1.24, "−0.3 to 0 eV": 1.07, "0 to 0.3 eV": 0.65, "0 to 1.5 eV": 0.28}, "shares_at_the_fermi_level_percent": {"Pd 4d": 76, "Sc 3d": 3, "the rest": 20}, "states_at_the_fermi_level_per_eV_per_atom_of_its_element": {"Sc 3d": 0.47, "Pd 4d": 0.87}}, "ground_state": {"method": "r²SCAN", "program": "our DFT code", "energy_above_hull_meV_per_atom": 8, "magnetic_order": "none"}, "notes_on_the_results": {"notes": ["Within 1.5 eV of the Fermi level the density of states, per eV and atom and averaged over about 0.1 eV, is highest (2.38) at the lower end of that range. Within 1.5 eV of the Fermi level it is lowest (0.13) at +1.30 eV."]}, "run_times": {"this_property": ["Our DFT code, r²SCAN single point with density of states (16 atoms, 243 k-points, 1,445-point k-mesh for the density of states): 22 s on 16 vCPUs (AMD EPYC)."]}}